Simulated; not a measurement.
{"title": "Ga(C₂H₅)₃(g) → Ga(C₂H₅)₂* + C₂H₅*, at the two atoms of one dimer (bare Ge and bare Ge) on otherwise H-covered Ge(001)-2×1", "sort": "dissociative adsorption", "process": "epitaxy on Ge from the vapour, or its doping, pretreatment or contamination", "equation": "Ga(C₂H₅)₃(g) → Ga(C₂H₅)₂* + C₂H₅*", "surface": "H-covered Ge(001)-2×1: rows of dimers, eight to a cell. Each dangling bond bears H, except at the reacting site. The site is the two atoms of one dimer (Ge and Ge), which are bare. What it costs to uncover a site isn't counted. In the equation, * marks a group on the surface.", "molecules": ["triethylgallium"], "series": [{"series": "dissociative adsorption, as the reaction changes (crystal: Ge; face: (001)-2×1; cover of the other sites: H; at the two atoms of one dimer (bare Ge and bare Ge))", "what_changes": "the reaction", "here": "Ga(C₂H₅)₃(g) → Ga(C₂H₅)₂* + C₂H₅*"}, {"series": "dissociative adsorption, as the crystal changes (reaction: Ga(C₂H₅)₃(g) → Ga(C₂H₅)₂* + C₂H₅*; face: (001)-2×1; cover of the other sites: H; site: the two atoms of one dimer)", "what_changes": "the crystal", "here": "Ge, at the two atoms of one dimer (bare Ge and bare Ge)"}, {"series": "dissociative adsorption, as the face changes (reaction: Ga(C₂H₅)₃(g) → Ga(C₂H₅)₂* + C₂H₅*; crystal: Ge; cover of the other sites: H)", "what_changes": "the face", "here": "(001)-2×1, at the two atoms of one dimer (bare Ge and bare Ge)"}], "method": {"slab": "The slab has 7 atomic layers, and was built at the bulk's r²SCAN+rVV10 lattice constants. Its lowest two layers are held, as is the underside's ending of H. The top's reconstruction and cover were chosen, and weren't tested against others. For this record DFT relaxed all but the 64 held atoms of the slab's 158 (Ge₁₁₂H₄₆), in a periodic cell of 16.00 by 16.00 Å at 90° (2.56 nm²) that is 27.5 Å high.", "dft": "Plane-wave PAW DFT in our DFT code, with a cutoff of 510 eV (around which the plane waves fade out), the single k-point (0.25, 0.25), Gaussian smearing of 0.02 eV and a dipole correction. Each gas is one molecule in a box, at the same cutoff. Structures were converged on r²SCAN+rVV10's own forces, to 0.03 eV/Å unless a doubt says otherwise, by our optimiser, in which a learned potential only chooses the next point. Each energy is then a single point with a search for lower electronic states, magnetic ones included. The values in HSE06-D3(BJ), rev-vdW-DF2 and RPBE are such single points on r²SCAN+rVV10's structures, and not those methods' own minima or saddles. RPBE has no dispersion term, so can put a state that dispersion binds, as it does a large adsorbed molecule, far too high.", "search": "Paths were searched with the potential PET-MAD (PET-MAD-S 1.6, learned from r²SCAN without spin), with D3(BJ) added. From 2 choices of reacting atoms it relaxed 144 poses with the bonds half made, tried to climb from 17 of them to saddles, and drove the bonds from 10 other starts, and found 9 paths, repeats included. 2 of the lowest paths were then tried in DFT. The record gives one that runs downhill from the gas if there is one, and otherwise the lowest, preferring those without side reactions. Each saddle has a negative curvature in DFT, and was followed down on both sides. A lower path, or another reaction altogether, may exist. Any barrier between the gas and the path's start wasn't searched for in DFT.", "clusters": "A value “on a cluster” is the slab's in HSE06-D3(BJ), plus the named method's less HSE06-D3(BJ)'s on C6H27GaGe9, which is cut from each structure around the reacting atoms, with H on its 12 cut bonds. A gas is its own cluster. Those runs are our DFT code's, all-electron and scalar-relativistic, with the functionals in x2c-TZVPPall with added diffuse functions, and with no counterpoise correction. Whatever the cluster leaves out, such as most of a molecule's binding by dispersion, stays the hybrid's. As a test of the cut, the change from r²SCAN+rVV10 to HSE06-D3(BJ) in the reaction energy differs by 0.11 eV between cluster and slab, or 4% of that value.", "warnings": "The optimiser's points go through the program's interface for dynamics, which can warn of a trajectory's energy whenever the search jumps to an unrelated structure. A real change of electronic state at a given structure shows against its single point, and is then listed as a doubt."}, "known_errors": ["This sort of step missed our check against measurements. Against 3 measured activation energies of hydrides' and HCl's sticking on Si(001) and Ge(001), with zero-point terms added and the lowest of our mechanisms for each, r²SCAN+rVV10 was off by 0.33 eV on average (98% of their mean size), and too low in each. On the same structures the error was 0.26 eV (77%) in HSE06-D3(BJ), 0.21 eV (62%) in rev-vdW-DF2, 0.19 eV (57%) in RPBE. An apparent activation energy of sticking is only a rough measure of the saddle's energy from the gas.", "In 94 random steps of this kind, a second search with two to four times the tries found a path more than 0.1 eV lower, or one with no barrier, in 6, where barriers averaged 1.0 eV. Six slower ones hadn't ended, and neither search can find a mechanism that wasn't among its routes.", "On our structures, mostly of non-metals, VASP's single points repeated 133 of r²SCAN+rVV10's barriers to 0.008 eV on average (1% of their mean size), and 159 reaction energies to 0.012 eV (1%). A finer k-mesh moved such values by under 0.01 eV on average (under 1%), and by 0.17 eV at most.", "Energies are electronic ones, extrapolated to no smearing, with no zero-point, thermal or entropy terms and no spin–orbit coupling. They hold for this slab and coverage, and the slab's size wasn't varied for this case."], "reacting_bonds": {"site_and_mechanism": "Ga(C₂H₅)₂ goes to a surface Ge atom and C₂H₅ to the other", "bonds_to_form": ["Ga159–Ge12", "C160–Ge11"], "bonds_to_break": ["Ga159–C160"]}, "outcome": "One saddle was found on the path.", "values": [{"quantity": "barrier", "definition": "The energy of the saddle less that of the path's start.", "eV": null}, {"quantity": "saddle's energy from the gas", "definition": "The energy of the saddle less that of the reactants apart. It's negative where the saddle lies below the gas's level.", "eV": null}, {"quantity": "reverse barrier", "definition": "The energy of the saddle less that of the path's end.", "eV": null}, {"quantity": "largest rise", "definition": "Each method's own largest rise from one state to a later one, between the reactants and the products, among the states that it calculated. In r²SCAN+rVV10 it's from the path's start to the saddle.", "eV": null}, {"quantity": "adsorption energy", "definition": "The energy of the path's start less that of the reactants apart. It's negative where the gas binds, before it reacts. Only places near the reacting sites were searched.", "eV": {"r²SCAN+rVV10": -1.02, "HSE06-D3(BJ)": -1.12, "rev-vdW-DF2": -0.82, "RPBE": 0.37, "ωB97M-V on a cluster": -1.0}, "agreement": "The slab's 3 methods with dispersion agree on the sign, and span 0.30 eV, or 29% of r²SCAN+rVV10's value. RPBE, without dispersion, has the opposite sign to r²SCAN+rVV10."}, {"quantity": "reaction energy", "definition": "The energy of the path's end less that of the reactants apart. It's negative where the step releases energy. The product is the minimum in which this path ends, and may not be the lowest.", "eV": {"r²SCAN+rVV10": -2.5, "HSE06-D3(BJ)": -2.69, "rev-vdW-DF2": -2.11, "RPBE": -1.01, "ωB97M-V on a cluster": -2.63}, "agreement": "The slab's 3 methods with dispersion agree on the sign, and span 0.58 eV, or 23% of r²SCAN+rVV10's value. RPBE, without dispersion, has the same sign as r²SCAN+rVV10."}], "notes": ["No rate is given, since the barrier or the vibrations that were calculated don't support one."], "states": {"about": "All of these are r²SCAN+rVV10's, unless a key names another method. An atom's number is its place in the cell, and a bonded neighbour is any atom within about 1.3 times the sum of the covalent radii, which at a saddle can be a mere contact. Energies count from the surface before the step, with any arriving gas far away. An imaginary wavenumber is from DFT's curvature along a direction that the optimiser's model gave, so its size is a lower limit. Bader's charges are left out where their basins were doubtful, and on a slab with covalent bonds between like atoms, where their signs can mislead. Löwdin's are on another scale, and are too positive by the electrons that their orbitals miss, as their mean shows. A slab's gap and edges are those of the whole thin slab at its k-points, surface states and underside included, so they aren't the material's own. Those points omit Γ, so they can overstate even the slab's gap, and serve only to compare states. Where a molecule has no bound empty level, its LUMO is a state of its box. The dipole is the whole cell's, and is positive where its positive end is on top.", "in_order": [{"state": "the surface before the step", "is": "a minimum", "bonded_neighbours_Å": {"Ge11": "Ge23 2.43, Ge27 2.44, Ge12 2.50", "Ge12": "Ge11 2.50, Ge28 2.52, Ge24 2.52"}, "loewdin_charges_e": {"Ge11": 0.21, "Ge12": -0.1, "mean of all atoms": 0.03}, "gap_eV": {"r²SCAN+rVV10": 1.12, "HSE06-D3(BJ)": 1.5}, "band_edges_from_the_vacuum_eV": {"r²SCAN+rVV10": {"highest_filled": -5.08, "lowest_empty": -3.97}, "HSE06-D3(BJ)": {"highest_filled": -5.24, "lowest_empty": -3.74}}, "dipole_e_Å": 0.15}, {"state": "the arriving gas", "is": "a molecule of GaC₆H₁₅", "lengths_Å": {"Ga159–C160": 1.97}, "bonded_neighbours_Å": {"Ga159": "C167 1.97, C160 1.97, C174 1.97", "C160": "H165 1.09, H166 1.10, C161 1.53, Ga159 1.97"}, "loewdin_charges_e": {"Ga159": 0.89, "C160": -0.57, "mean of all atoms": 0.03}, "homo_lumo_gap_eV": {"r²SCAN+rVV10": 4.66, "HSE06-D3(BJ)": 5.38}}, {"state": "the path's start", "is": "a minimum", "energy_eV": -1.02, "lengths_Å": {"Ga159–Ge12": 4.1, "C160–Ge11": 3.63, "Ga159–C160": 1.99}, "bonded_neighbours_Å": {"Ge11": "Ge23 2.48, Ge27 2.49, Ge12 2.50, Ga159 2.62", "Ge12": "Ge28 2.44, Ge24 2.44, Ge11 2.50", "Ga159": "C160 1.99, C174 1.99, C167 2.02, Ge11 2.62", "C160": "H165 1.10, H166 1.10, C161 1.52, Ga159 1.99"}, "loewdin_charges_e": {"Ge11": -0.02, "Ge12": 0.23, "Ga159": 0.6, "C160": -0.55, "mean of all atoms": 0.03}, "gap_eV": {"r²SCAN+rVV10": 1.24, "HSE06-D3(BJ)": 1.63}, "dipole_e_Å": -0.01, "other_bonds_since_the_reactants": "Ge11–Ga159 formed"}, {"state": "the saddle", "is": "a saddle", "energy_eV": -0.56, "lengths_Å": {"Ga159–Ge12": 2.93, "C160–Ge11": 3.22, "Ga159–C160": 2.06}, "angles_deg": {"C160–Ga159–Ge12": 133, "Ga159–C160–Ge11": 57}, "imaginary_wavenumber_per_cm": 92, "bonded_neighbours_Å": {"Ge11": "Ge12 2.36, Ge23 2.43, Ge27 2.43, Ga159 2.71", "Ge12": "Ge11 2.36, Ge24 2.44, Ge28 2.44, Ga159 2.93", "Ga159": "C167 1.99, C174 2.00, C160 2.06, Ge11 2.71, Ge12 2.93", "C160": "H165 1.09, H166 1.10, C161 1.52, Ga159 2.06"}, "loewdin_charges_e": {"Ge11": 0.03, "Ge12": 0.06, "Ga159": 0.51, "C160": -0.47, "mean of all atoms": 0.03}, "gap_eV": {"r²SCAN+rVV10": 0.8, "HSE06-D3(BJ)": 1.12}, "dipole_e_Å": 0.11}, {"state": "the path's end", "is": "a minimum", "energy_eV": -2.5, "lengths_Å": {"Ga159–Ge12": 2.44, "C160–Ge11": 1.98, "Ga159–C160": 4.19}, "bonded_neighbours_Å": {"Ge11": "C160 1.98, Ge23 2.45, Ge27 2.46, Ge12 2.53", "Ge12": "Ga159 2.44, Ge28 2.46, Ge24 2.46, Ge11 2.53", "Ga159": "C174 1.97, C167 1.97, Ge12 2.44", "C160": "H165 1.09, H166 1.09, C161 1.52, Ge11 1.98"}, "loewdin_charges_e": {"Ge11": 0.28, "Ge12": -0.1, "Ga159": 0.66, "C160": -0.46, "mean of all atoms": 0.03}, "gap_eV": {"r²SCAN+rVV10": 1.77, "HSE06-D3(BJ)": 2.16}, "dipole_e_Å": 0.58}]}, "structures": {"about": "Positions in Å of the reacting groups and the atoms that hold them, with the vacuum along +z. The slab is periodic in its plane, so two bonded atoms may be printed a cell apart. The minima and saddles are r²SCAN+rVV10's.", "the path's start": "Ge11 8.54 7.99 15.60; Ge12 10.97 8.00 15.02; Ge23 8.11 6.05 14.12; Ge24 11.91 5.95 14.10; Ge27 8.10 9.94 14.12; Ge28 11.90 10.05 14.07; Ga159 8.40 8.19 18.21; C160 6.53 8.80 18.51; C161 6.03 10.03 17.77; H162 4.98 10.26 17.99; H163 6.61 10.92 18.02; H164 6.10 9.91 16.68; H165 5.88 7.94 18.29; H166 6.43 8.96 19.60; C167 9.93 9.50 18.35; C168 11.32 8.96 18.07; H169 12.06 9.74 17.87; H170 11.69 8.33 18.88; H171 11.34 8.29 17.17; H172 9.71 10.37 17.72; H173 9.89 9.86 19.39; C174 8.70 6.32 18.83; C175 10.06 5.70 18.53; H176 10.85 6.17 19.11; H177 10.10 4.62 18.75; H178 10.33 5.81 17.48; H179 8.50 6.30 19.91; H180 7.90 5.71 18.38", "the saddle": "Ge11 8.75 8.00 15.22; Ge12 11.11 8.00 15.12; Ge23 8.11 5.94 14.09; Ge24 11.90 5.93 14.12; Ge27 8.11 10.06 14.10; Ge28 11.90 10.08 14.12; Ga159 9.77 8.00 17.73; C160 7.80 7.84 18.29; C161 6.91 9.04 18.08; H162 5.96 8.94 18.62; H163 7.38 9.96 18.42; H164 6.66 9.18 17.02; H165 7.37 6.92 17.89; H166 7.99 7.67 19.36; C167 10.46 9.78 18.30; C168 11.96 9.90 18.51; H169 12.26 10.91 18.82; H170 12.31 9.21 19.28; H171 12.52 9.67 17.60; H172 10.10 10.54 17.59; H173 9.93 9.99 19.24; C174 10.64 6.28 18.27; C175 12.16 6.22 18.34; H176 12.57 6.96 19.03; H177 12.52 5.24 18.68; H178 12.62 6.41 17.36; H179 10.21 6.09 19.27; H180 10.25 5.49 17.63", "the path's end": "Ge11 8.78 7.98 15.38; Ge12 11.30 8.00 15.44; Ge23 8.13 6.01 14.07; Ge24 11.88 6.03 14.09; Ge27 8.12 9.98 14.11; Ge28 11.87 9.98 14.09; Ga159 12.20 8.02 17.71; C160 8.04 7.86 17.22; C161 8.58 8.91 18.18; H162 8.18 8.78 19.19; H163 9.67 8.86 18.26; H164 8.33 9.92 17.86; H165 6.96 7.94 17.12; H166 8.26 6.85 17.57; C167 12.69 9.76 18.49; C168 13.93 10.33 17.81; H169 14.18 11.32 18.19; H170 14.81 9.70 17.96; H171 13.80 10.43 16.73; H172 11.85 10.45 18.38; H173 12.86 9.63 19.56; C174 12.61 6.28 18.54; C175 13.89 5.71 17.91; H176 14.76 6.34 18.10; H177 14.13 4.72 18.31; H178 13.80 5.60 16.83; H179 12.74 6.41 19.62; H180 11.78 5.59 18.39"}, "run_times": ["relaxations with the learned potential PET-MAD and D3(BJ) (158 atoms): 27 s on 8 vCPUs (Intel Xeon).", "search for the step's paths with the learned potential PET-MAD and D3(BJ) (180 atoms): 3,741 s on 16 vCPUs (AMD EPYC).", "r²SCAN+rVV10 relaxation in our DFT code, with the learned potential PET-MAD choosing the steps, 4 runs (158 to 180 atoms): 108 to 1,373 s each on 16 vCPUs (AMD EPYC, AMD EPYC 9755, Intel Xeon 6975P-C, Intel Xeon Platinum 8488C).", "r²SCAN+rVV10 single point in our DFT code, with a search for lower electronic states, 7 runs (158 to 180 atoms): 316 to 794 s each on 16 vCPUs (AMD EPYC, Intel Xeon).", "r²SCAN+rVV10 relaxation of a molecule in our DFT code, with the learned potential PET-MAD choosing the steps (22 atoms): 70 s on 8 vCPUs (AMD EPYC).", "r²SCAN+rVV10 single point of a molecule in our DFT code, with a search for lower electronic states (22 atoms): 33 s on 8 vCPUs (AMD EPYC).", "r²SCAN+rVV10 search for saddles and their ends in our DFT code, with the learned potential PET-MAD choosing the steps (180 atoms): 18,471 s on 16 vCPUs (AMD EPYC).", "rev-vdW-DF2 single point of a molecule in our DFT code, with a search for lower electronic states (22 atoms): 21 s on 8 vCPUs (AMD EPYC).", "RPBE single point of a molecule in our DFT code, with a search for lower electronic states (22 atoms): 14 s on 8 vCPUs (AMD EPYC).", "HSE06-D3(BJ) single point of a molecule in our DFT code, with a search for lower electronic states (22 atoms): 16 s on one H200.", "rev-vdW-DF2 single point in our DFT code, with a search for lower electronic states (158 atoms): 143 s on 16 vCPUs (AMD EPYC).", "RPBE single point in our DFT code, with a search for lower electronic states (158 atoms): 138 s on 16 vCPUs (AMD EPYC).", "HSE06-D3(BJ) single point in our DFT code, with a search for lower electronic states (158 atoms): 40 s on one H200.", "rev-vdW-DF2 single points on 3 structures in our DFT code, with a search for lower electronic states (180 atoms): 793 s on 16 vCPUs (AMD EPYC).", "RPBE single points on 3 structures in our DFT code, with a search for lower electronic states (180 atoms): 1,302 s on 16 vCPUs (Intel Xeon 6975P-C).", "HSE06-D3(BJ) single points on 3 structures in our DFT code, with a search for lower electronic states (180 atoms): 143 s on one H100.", "r²SCAN+rVV10 force constants by finite differences in our DFT code, 4 runs (158 to 180 atoms): 803 to 13,264 s each on 16 vCPUs (AMD EPYC, Intel Xeon, Intel Xeon 6975P-C).", "r²SCAN+rVV10 force constants by finite differences in our DFT code (22 atoms): 732 s on 8 vCPUs (AMD EPYC).", "single points of a molecule or a capped cluster in HSE06-D3(BJ), ωB97M-V, r²SCAN+rVV10, in a triple-zeta basis, in our DFT code, 2 runs (21 to 22 atoms): 14 to 26 s each on 8 vCPUs (AMD EPYC).", "single points of a molecule or a capped cluster in HSE06-D3(BJ), ωB97M-V, r²SCAN+rVV10, in a triple-zeta basis, in our DFT code, 3 runs (43 atoms): 61 to 85 s each on 16 vCPUs (AMD EPYC, AMD EPYC 9755, Intel Xeon 6975P-C)."]}